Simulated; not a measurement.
{"material": "amorphous La₂Hf₂O₇", "defect": "In in place of Hf", "method": "These results are calculated by density functional theory, in the hybrid HSE06 unless a key names another functional. The film is modelled by 6 periodic cells, with no surface, which were chosen from 8 for a low energy and a wide gap. First the learned potential PET-MAD-S 1.6 quenched them from the melt at about 80 K/ps, with springs to keep hot anions from pairing. r²SCAN then aged each by keeping whichever of over 100 local disturbances lowered it, and r²SCAN+rVV10 relaxed it to zero stress. Plain r²SCAN then relaxed its atoms once more. Each site is a random Hf atom of a cell. The film only relaxes about the defect, and isn't melted or annealed with it, so an impurity that was there during growth may be bonded otherwise. Our plane-wave PAW DFT code relaxed each charge at fixed volume and spin, first in r²SCAN (500 eV) from distorted starts and from the neighbouring charges' structures, and then in HSE06 (450 eV) from the best of those, at Γ. Spin–orbit coupling and zero-point motion are left out. Charged cells have Kumagai and Oba's correction, and vertical levels that of Gake et al., both in our own code, with the film's dielectric constants from perturbation theory in r²SCAN, at Γ in one to three of its cells.", "known_error": "In our tests, mostly on vacancies, H and main-group guests in oxides and nitrides, a site's thermodynamic level in HSE06 moved by 0.05 eV in VASP at the same structures (root mean square), by 0.2 in a cell four times as large, and by 0.2 with 60% more starts, which moved a mean of six sites by 0.1. Most hardly moved, and a few by 1 eV or more. Those starts moved HSE06's vertical levels by 0.4 eV, and formation energies in both HSE06 and r²SCAN by 0.2, apart from two sites in Si₃N₄. Where we compared them, HSE06's gaps of such cells lay from about 1.5 eV under measured ones (SiO₂ and AlN) to about 1 over (Nb₂O₅), so whether a level near an edge is in a real film's gap isn't settled.", "check_against_measurements": "In HSE06, eleven vertical levels in amorphous oxides were 0.9 eV from measured absorption, photoemission and detrapping energies (root mean square), which misses our bar of 0.6, though an absorption also has the attraction that these leave out. The error in a change was 1.2 eV, against 2.1 for predicting none. HSE06's thermodynamic levels in two silicate glasses failed against redox potentials in melts: under 80% of pairs were in order, and changes were worse than predicting none. A melt compensates each charge and these cells don't, and the errors follow the defect's charge, by about 1 eV for each unit.", "definitions": "A level is the Fermi level at which two relaxed charges are equal in energy, whatever barrier lies between them. A vertical level keeps the atoms of its first charge, and has no attraction between electron and hole. Each method's edges are its own highest filled and lowest empty levels of the same cell with nothing added. They can be tail states, and they and the film's own traps can lie on the miscoordinated atoms that a fast quench leaves. U is the level at which a charge gains an electron less that at which it loses one. It is given only at sites where every carrier is on or beside the defect, and the spin on the In changes in both steps with no bond between anions made or broken, so its mean needn't be the difference of the mean levels. A carrier counts as spread if under about half of it lies in a sphere of 15 atoms' volume. So small a cell can't hold a shallow, hydrogen-like state. A state with no unpaired electron is spin-restricted. Each method has its own state of each charge, which is the lowest that it found, except that one with a spread carrier has to be 0.7 eV lower to count, and one with a carrier trapped elsewhere 0.5 eV. Charges that weren't tried can be lower, as the film itself can trap further carriers. A bond is any contact within 0.45 Å of the covalent radii's sum that no third atom bridges at over 80°. Formation energies have the Fermi level at the method's own valence edge, and exchange atoms with tetragonal In and hcp Hf. They leave out what the glass itself gained, where undoing the defect shows a gain. If the In held all the change, its formal valence would be the charge plus 4. An atom's spin or share is that in its Voronoi cell.", "charges_tried": ["0", "−1", "−2", "−3"], "site": "2 of 6", "place_angstrom": [2.04, 5.89, 6.21], "bonds_of_the_Hf_that_was_there_in_r2scan": "O at 2.01, O at 2.04, O at 2.08, O at 2.12, O at 2.17, O at 2.22, O at 2.55 Å", "the_host_cells_atoms_by_number_of_bonds_in_r2scan": {"Hf": {"5": 1, "6": 17, "7": 2}, "La": {"6": 1, "7": 10, "8": 9}, "O": {"3": 13, "4": 55, "5": 2}}, "structure_before_relaxing_made_from_the_r2scan_host": {"lattice_angstrom": [[11.857, -0.414, -0.099], [-0.416, 11.596, -0.217], [-0.102, -0.222, 11.508]], "positions_angstrom": {"Hf1": [1.47, 8.93, 4.31], "Hf2": [7.55, 11.41, 9.26], "Hf3": [2.29, 0.39, 5.08], "Hf4": [8.25, 9.56, 6.83], "Hf5": [4.91, 8.23, 5.99], "Hf6": [11.11, 3.63, 7.07], "Hf7": [2.68, 2.45, 7.59], "Hf8": [8.72, 3.78, 10.34], "Hf9": [5.84, 8.78, 2.05], "Hf10": [3.91, 6.33, 3.32], "Hf11": [2.47, 0.66, 10.66], "Hf12": [1.35, 3.38, 4.1], "Hf13": [3.97, 5.89, 11.33], "Hf14": [1.48, 6.65, 9.42], "Hf15": [10.89, 9.5, 9.53], "Hf16": [10.26, 7.0, 11.41], "Hf17": [7.69, -0.51, 4.3], "Hf18": [4.22, 3.43, 1.7], "Hf19": [9.77, 8.72, 3.21], "La20": [5.21, -0.06, 6.84], "La21": [10.74, 7.18, 7.08], "La22": [10.96, 1.38, 10.07], "La23": [7.7, 6.03, 5.31], "La24": [7.95, 2.4, 7.23], "La25": [4.32, 0.1, 2.28], "La26": [1.73, 8.95, 0.97], "La27": [7.31, 5.66, 1.47], "La28": [10.96, 5.64, 3.89], "La29": [11.07, 0.12, 6.3], "La30": [4.85, 9.31, 10.22], "La31": [5.19, 2.8, 4.82], "La32": [0.51, 0.69, 2.02], "La33": [8.5, 10.74, 0.86], "La34": [9.25, 2.46, 13.62], "La35": [2.11, 9.68, 7.72], "La36": [7.42, 7.18, 9.24], "La37": [0.96, 4.46, 0.63], "La38": [5.74, 2.06, 10.44], "La39": [5.1, 4.9, 7.87], "O40": [9.47, 7.31, 1.72], "O41": [0.18, 6.56, 11.34], "O42": [2.83, 4.45, 7.37], "O43": [2.36, 5.15, 4.14], "O44": [7.68, 3.36, 12.08], "O45": [3.18, 9.29, 5.47], "O46": [6.01, 6.85, 7.01], "O47": [8.44, 7.58, 7.09], "O48": [0.46, 4.56, 5.57], "O49": [6.06, 12.42, 8.31], "O50": [9.37, 10.76, 10.06], "O51": [0.77, 7.41, 5.57], "O52": [10.29, 9.56, 7.52], "O53": [0.75, -0.14, 9.64], "O54": [4.74, 2.51, 7.17], "O55": [2.75, 0.4, 7.08], "O56": [2.85, 7.63, 10.77], "O57": [10.05, 2.2, 6.11], "O58": [8.96, -0.02, 7.62], "O59": [8.43, 0.64, 2.88], "O60": [0.64, 10.4, 5.58], "O61": [9.88, 5.11, 6.14], "O62": [6.47, 9.71, 5.75], "O63": [8.68, 4.9, 3.2], "O64": [0.57, 1.38, 4.38], "O65": [9.73, 7.69, 9.58], "O66": [5.12, 4.34, 0.11], "O67": [0.5, 8.48, 9.04], "O68": [8.51, 1.71, 10.03], "O69": [-0.65, 9.48, 0.07], "O70": [7.18, 9.48, 8.64], "O71": [-0.2, 3.97, 2.82], "O72": [-0.09, 8.36, 3.09], "O73": [9.03, 10.28, 4.98], "O74": [2.38, 5.06, 10.33], "O75": [3.85, 6.52, 5.47], "O76": [6.32, 11.29, 10.86], "O77": [8.59, 5.75, 10.93], "O78": [9.68, 7.43, 4.75], "O79": [12.14, 5.31, 7.94], "O80": [10.36, 10.38, 2.35], "O81": [3.57, -0.82, 9.81], "O82": [5.65, 10.54, 3.06], "O83": [0.52, 2.46, 7.78], "O84": [4.5, 9.31, 7.7], "O85": [6.87, 8.73, 0.28], "O86": [2.62, 2.49, 5.44], "O87": [9.87, 3.48, 8.65], "O88": [2.58, 7.15, 7.83], "O89": [4.27, 9.59, 1.01], "O90": [10.33, 0.79, 12.39], "O91": [1.82, 11.26, 0.56], "O92": [6.94, 0.99, 5.46], "O93": [1.8, 10.71, 3.19], "O94": [10.45, 3.43, 11.41], "O95": [7.0, 3.92, 9.13], "O96": [7.82, 9.27, 2.79], "O97": [5.08, 6.91, 1.48], "O98": [4.06, 1.74, 0.41], "O99": [5.15, 4.68, 3.15], "O100": [6.73, 4.14, 6.11], "O101": [5.57, 7.63, 3.92], "O102": [2.45, 2.71, 2.51], "O103": [5.44, 2.16, 2.59], "O104": [2.64, 7.91, 2.95], "O105": [3.31, 2.07, 9.43], "O106": [3.05, 5.3, 1.53], "O107": [5.27, 6.45, 9.89], "O108": [12.99, 1.82, -0.18], "O109": [3.8, 12.15, 4.46], "In110": [2.04, 5.89, 6.21]}}, "gap_in_hse06_ev": 5.18, "gap_in_r2scan_ev": 4.05, "levels": [{"charges": "0/−1", "above_valence_edge_in_hse06_ev": 0.5, "below_conduction_edge_in_hse06_ev": 4.68, "above_valence_edge_in_r2scan_ev": 0.14, "notes_on_hse06": ["Here the spin changes on the atoms beside the In, and hardly on the In itself."]}, {"charges": "−1/−2", "above_valence_edge_in_hse06_ev": 4.56, "below_conduction_edge_in_hse06_ev": 0.62, "above_valence_edge_in_r2scan_ev": 3.7, "notes_on_hse06": ["Here a carrier lies mainly on the film's atoms beyond the defect's first neighbours at charge −2, in a trap that the film has anyway or that the defect made."]}, {"charges": "−2/−3", "above_valence_edge_in_hse06_ev": 4.62, "below_conduction_edge_in_hse06_ev": 0.56, "above_valence_edge_in_r2scan_ev": 3.75, "notes_on_hse06": ["Here a carrier lies mainly on the film's atoms beyond the defect's first neighbours at charge −2, in a trap that the film has anyway or that the defect made."]}], "vertical_levels": [{"from_charge": "0", "to_charge": "−1", "above_valence_edge_in_hse06_ev": 1.9, "below_conduction_edge_in_hse06_ev": 3.28}, {"from_charge": "−3", "to_charge": "−2", "above_valence_edge_in_hse06_ev": 2.5, "below_conduction_edge_in_hse06_ev": 2.68}], "states_in_hse06": [{"charge": "0", "unpaired_electrons": 1, "carriers": "on or beside the defect", "lowest_of_the_charges_tried_at_fermi_levels": "below 0.50 eV", "formation_energy_in_r2scan_ev": 7.89, "bonds_of_the_added_In": "O at 2.06, O at 2.09, O at 2.12, O at 2.20, O at 2.23, O at 2.31 Å", "atoms_with_most_spin": [{"atom": "O88", "spin": 0.8, "from_the_added_atom_angstrom": 2.3, "bonds": "Hf at 2.15, In at 2.31, La at 2.53 Å"}], "other_minima": [{"uncorrected_energy_over_this_in_hse06_ev": -0.25, "unpaired_electrons": 1, "carriers": "some trapped elsewhere in the film"}, {"uncorrected_energy_over_this_in_hse06_ev": -0.25, "unpaired_electrons": 1, "carriers": "some trapped elsewhere in the film"}], "unpaired_electrons_tried_in_either_method": [1], "starts": {"HSE06": 3, "r²SCAN": 11}, "largest_force_ev_per_angstrom": 0.039, "relaxed_positions_of_atoms_that_moved_over_0.15_angstrom": {"Hf14": [1.34, 6.62, 9.59], "O79": [12.06, 5.33, 8.08], "O84": [4.43, 9.16, 7.73], "O88": [2.47, 7.25, 7.88]}}, {"charge": "−1", "unpaired_electrons": 0, "lowest_of_the_charges_tried_at_fermi_levels": "above 0.50 eV and below 4.56 eV", "formation_energy_in_r2scan_ev": 8.03, "correction_included_in_hse06_ev": 0.18, "bonds_of_the_added_In": "O at 2.08, O at 2.10, O at 2.13, O at 2.18, O at 2.25, O at 2.29 Å", "unpaired_electrons_tried_in_either_method": [0], "starts": {"HSE06": 1, "r²SCAN": 10}, "largest_force_ev_per_angstrom": 0.024, "relaxed_positions_of_atoms_that_moved_over_0.15_angstrom": {"O75": [3.99, 6.45, 5.42], "O79": [11.93, 5.3, 8.17]}}, {"charge": "−2", "unpaired_electrons": 1, "carriers": "some trapped elsewhere in the film", "lowest_of_the_charges_tried_at_fermi_levels": "above 4.56 eV and below 4.62 eV", "formation_energy_in_r2scan_ev": 11.73, "correction_included_in_hse06_ev": 0.48, "bonds_of_the_added_In": "O at 2.09, O at 2.11, O at 2.12, O at 2.19, O at 2.26, O at 2.30 Å", "atoms_with_most_spin": [{"atom": "La28", "spin": 0.26, "from_the_added_atom_angstrom": 3.7, "bonds": "O at 2.37, O at 2.53, O at 2.54, O at 2.61, O at 2.61, O at 2.63, O at 3.05, O at 3.10 Å"}, {"atom": "La37", "spin": 0.17, "from_the_added_atom_angstrom": 5.8, "bonds": "O at 2.36, O at 2.45, O at 2.45, O at 2.48, O at 2.55, O at 2.56 Å"}, {"atom": "Hf16", "spin": 0.13, "from_the_added_atom_angstrom": 6.7, "bonds": "O at 2.00, O at 2.03, O at 2.04, O at 2.06, O at 2.14 Å"}], "other_minima": [{"uncorrected_energy_over_this_in_hse06_ev": 0.55, "unpaired_electrons": 1, "carriers": "on or beside the defect"}, {"uncorrected_energy_over_this_in_hse06_ev": 0.85, "unpaired_electrons": 1, "carriers": "on or beside the defect"}], "unpaired_electrons_tried_in_either_method": [1], "starts": {"HSE06": 4, "r²SCAN": 18}, "largest_force_ev_per_angstrom": 0.039, "relaxed_positions_of_atoms_that_moved_over_0.15_angstrom": {"La28": [11.07, 5.71, 3.71], "O41": [0.24, 6.59, 11.19], "O43": [2.27, 5.19, 3.99], "O61": [9.73, 5.07, 6.37], "O71": [-0.2, 3.78, 2.82], "O75": [3.96, 6.44, 5.4], "O79": [11.99, 5.29, 8.09], "O87": [9.85, 3.31, 8.7]}}, {"charge": "−3", "unpaired_electrons": 0, "carriers": "on or beside the defect", "lowest_of_the_charges_tried_at_fermi_levels": "above 4.62 eV", "formation_energy_in_r2scan_ev": 15.48, "correction_included_in_hse06_ev": 0.96, "bonds_of_the_added_In": "O at 2.16, O at 2.23, O at 2.28, O at 2.40, Hf at 3.14 Å", "other_minima": [{"uncorrected_energy_over_this_in_hse06_ev": 0.45, "unpaired_electrons": 2, "carriers": "some trapped elsewhere in the film"}], "unpaired_electrons_tried_in_either_method": [0, 2], "starts": {"HSE06": 3, "r²SCAN": 22}, "largest_force_ev_per_angstrom": 0.032, "relaxed_positions_of_atoms_that_moved_over_0.15_angstrom": {"Hf10": [4.17, 6.31, 3.32], "Hf12": [1.52, 3.48, 4.09], "Hf18": [3.95, 3.39, 1.72], "La28": [11.07, 5.59, 4.02], "La31": [5.19, 2.97, 4.83], "La33": [8.46, 10.87, 0.95], "La34": [9.45, 2.56, 13.63], "O42": [2.9, 4.46, 7.58], "O43": [3.53, 4.27, 3.66], "O48": [-0.06, 4.0, 5.25], "O51": [0.65, 7.74, 5.72], "O57": [9.93, 2.09, 6.31], "O59": [8.6, 0.77, 3.0], "O63": [8.93, 4.84, 3.2], "O71": [0.08, 4.28, 2.67], "O75": [4.08, 6.45, 5.38], "O79": [12.0, 5.25, 8.1], "O82": [5.85, 10.78, 2.79], "O99": [6.02, 5.28, 3.47], "O101": [5.46, 7.98, 3.88], "O102": [2.22, 2.48, 2.37], "O103": [5.34, 2.37, 2.61], "O104": [2.64, 7.78, 3.06], "In110": [2.11, 5.87, 6.04]}}]}